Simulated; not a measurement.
{"material": "amorphous Ta₂Ti₂O₉ on monolayer MoS₂", "family": "amorphous insulators on monolayer channels", "design": {"channel": "MoS2", "host": "Ta", "guest": "Ti", "share": 0.5, "nitrogen": 0}, "what": "one cell of amorphous Ta₂Ti₂O₉", "formula": "Ta16Ti16O72", "method": "Quenched from the melt with the learned potential PET-MAD, which also gave the vibrations, and relaxed with its cell in r²SCAN (our DFT code). The gap with vibrations is from one snapshot, so its difference from the gap at rest is noisy. A gap is at Γ. It passes over one filled level for every 20 anions, and up to as many empty ones that are spread over fewer than ten atoms. The optical permittivity is from r²SCAN in VASP.", "check_against_measurements": {"summary": "This method failed its check, against 20 barriers for holes by photoemission on MoS₂ and WS₂ of one or more layers. A change of insulator was 1.31 eV off (root mean square), where 0.5 was allowed and predicting no change gives 1.28. The values were 1.0 eV off, and the worst, one each of TiO₂ and ZnO, 2.5 eV. Three changes of channel on silica were 0.95 eV off, against 0.57. Six conduction edges by internal photoemission were from 0.4 eV too low to 1.4 eV too high. These figures are from before hydrogen was tethered to the anions in the melt. The channel's gap, which the barrier for electrons subtracts, is unchecked, as are the density, the permittivity and the bonds.", "properties": {}}, "caveats": ["By our own rule, a cell is partly crystallised if its cations' strongest Bragg peak is over half a perfect crystal's. Glassy ones have 0.15 to 0.4 of it, and some lie between.", "The hybrid's gaps of these glasses can miss those of real films by about 2 eV either way. Silica's is 9.9 eV against a measured 8.9 (Afanas'ev and Stesmans, 2000)."], "quench_ps": 13.8, "partly_crystallised": false, "density_g_cm3": 5.449, "optical_permittivity_zz": 4.327, "gap_ev": {"r2scan": 3.52, "hse06": 4.709, "dielectric_dependent_pbe0": 5.293, "dielectric_dependent_pbe0_with_vibrations": 4.952}, "cations": {"Ta": {"anions_around": 5.625, "median_bond_angstrom": 1.949}, "Ti": {"anions_around": 5.312, "median_bond_angstrom": 1.921}}, "largest_force_left_ev_angstrom": 0.043, "structure_from_learned_potential": {"lattice_angstrom": [[11.355, 0.0, 0.0], [0.0, 11.355, 0.0], [0.0, 0.0, 11.355]], "sites_fractional": [["O", 0.5979, 0.3862, 0.4205], ["O", 0.9527, 0.2098, 0.0264], ["Ti", 0.2092, 0.4697, 0.8569], ["O", 0.9905, 0.2519, 0.5396], ["Ta", 0.2821, 0.2393, 0.2438], ["O", 0.3922, 0.2524, 0.3953], ["O", 0.7855, 0.332, 0.657], ["O", 0.9438, 0.604, 0.4038], ["O", 0.5472, 0.563, 0.0077], ["O", 0.3018, 0.4077, 0.2269], ["O", 0.9163, 0.0023, 0.6263], ["O", 0.9856, 0.938, 0.1368], ["Ti", 0.4879, 0.2143, 0.0091], ["O", 0.0215, 0.8121, 0.3492], ["O", 0.6793, 0.5162, 0.7947], ["Ti", 0.7443, 0.0903, 0.3106], ["Ta", 0.9817, 0.2028, 0.371], ["O", 0.4689, 0.8191, 0.3397], ["Ti", 0.3295, 0.55, 0.287], ["O", 0.0461, 0.8427, 0.8075], ["Ti", 0.2119, 0.1607, 0.9435], ["O", 0.1708, 0.6053, 0.2881], ["Ta", 0.6582, 0.5416, 0.4324], ["Ta", 0.8434, 0.1837, 0.6298], ["O", 0.7658, 0.5348, 0.5585], ["Ti", 0.5768, 0.0694, 0.5748], ["O", 0.3519, 0.4705, 0.9106], ["O", 0.0962, 0.7588, 0.5572], ["O", 0.9404, 0.4474, 0.1172], ["O", 0.3776, 0.802, 0.9545], ["O", 0.4334, 0.1269, 0.6065], ["O", 0.6918, 0.7093, 0.381], ["O", 0.137, 0.3218, 0.9119], ["Ta", 0.8951, 0.0548, 0.0657], ["O", 0.8935, 0.129, 0.2392], ["O", 0.4722, 0.4281, 0.7009], ["Ti", 0.9038, 0.505, 0.2674], ["Ta", 0.3209, 0.9008, 0.3234], ["O", 0.36, 0.6565, 0.1564], ["O", 0.6764, 0.2189, 0.2407], ["O", 0.1447, 0.1011, 0.8078], ["Ta", 0.8265, 0.4909, 0.719], ["Ta", 0.0234, 0.6958, 0.8868], ["O", 0.6042, 0.1432, 0.4342], ["Ta", 0.5289, 0.4796, 0.8598], ["O", 0.777, 0.9115, 0.3302], ["O", 0.7392, 0.0168, 0.1031], ["Ta", 0.0177, 0.0072, 0.769], ["O", 0.9324, 0.7446, 0.0078], ["O", 0.8249, 0.144, 0.4478], ["O", 0.8597, 0.4031, 0.8748], ["O", 0.2353, 0.4439, 0.6962], ["Ti", 0.3178, 0.1411, 0.4966], ["Ti", 0.5149, 0.6453, 0.1409], ["O", 0.4013, 0.9337, 0.1541], ["O", 0.3479, 0.5051, 0.4507], ["O", 0.9107, 0.685, 0.211], ["O", 0.5954, 0.9156, 0.5284], ["O", 0.5386, 0.6087, 0.5331], ["Ti", 0.0989, 0.6522, 0.4218], ["O", 0.5151, 0.5628, 0.2805], ["O", 0.1992, 0.8622, 0.213], ["O", 0.3085, 0.6793, 0.6268], ["Ti", 0.6185, 0.8575, 0.3847], ["Ta", 0.568, 0.9523, 0.1181], ["O", 0.0376, 0.0399, 0.4124], ["O", 0.2011, 0.65, 0.8319], ["O", 0.0642, 0.5247, 0.9353], ["O", 0.9192, 0.0006, 0.9126], ["O", 0.3597, 0.202, 0.9176], ["Ti", 0.266, 0.869, 0.0577], ["O", 0.5975, 0.7923, 0.1133], ["Ta", 0.9778, 0.3727, 0.9773], ["Ta", 0.006, 0.9074, 0.5087], ["O", 0.9324, 0.1673, 0.7638], ["Ta", 0.4037, 0.5435, 0.5999], ["O", 0.6953, 0.1103, 0.669], ["Ta", 0.1134, 0.3766, 0.5935], ["O", 0.5418, 0.0638, 0.9953], ["O", 0.3166, 0.9635, 0.491], ["O", 0.7513, 0.5094, 0.2893], ["Ti", 0.8582, 0.761, 0.3582], ["O", 0.1205, 0.4944, 0.4874], ["O", 0.1422, 0.7578, 0.0301], ["Ti", 0.2478, 0.8378, 0.5804], ["O", 0.9933, 0.4314, 0.6892], ["O", 0.1283, 0.9561, 0.6243], ["O", 0.8703, 0.8087, 0.5124], ["O", 0.2557, 0.7733, 0.4172], ["O", 0.5907, 0.998, 0.2754], ["O", 0.4699, 0.6363, 0.7782], ["O", 0.5647, 0.3295, 0.9314], ["Ta", 0.3431, 0.7357, 0.8083], ["O", 0.2073, 0.202, 0.1056], ["O", 0.9331, 0.3585, 0.3336], ["Ti", 0.0293, 0.7851, 0.1518], ["O", 0.4526, 0.2343, 0.1713], ["O", 0.1405, 0.2464, 0.3347], ["O", 0.2182, 0.001, 0.9951], ["O", 0.2161, 0.2352, 0.5683], ["O", 0.329, 0.8741, 0.7218], ["O", 0.2997, 0.0755, 0.3157], ["Ti", 0.5513, 0.2614, 0.334], ["O", 0.9091, 0.6286, 0.7796]]}, "structure_after_r2scan": {"lattice_angstrom": [[11.592, -0.006, 0.087], [-0.006, 11.068, 0.013], [0.087, 0.013, 11.432]], "sites_fractional": [["O", 0.5956, 0.3952, 0.4317], ["O", 0.958, 0.2052, 0.0345], ["Ti", 0.21, 0.4631, 0.8517], ["O", 0.9911, 0.2498, 0.5387], ["Ta", 0.2819, 0.2422, 0.2434], ["O", 0.3922, 0.2606, 0.3929], ["O", 0.7919, 0.3336, 0.6606], ["O", 0.9398, 0.6006, 0.4039], ["O", 0.5308, 0.5704, 0.9895], ["O", 0.2875, 0.4151, 0.2255], ["O", 0.9187, 0.9996, 0.6304], ["O", 0.9909, 0.937, 0.1431], ["Ti", 0.4807, 0.2167, 0.0093], ["O", 0.0196, 0.8106, 0.3499], ["O", 0.6795, 0.513, 0.7967], ["Ti", 0.7414, 0.0965, 0.3164], ["Ta", 0.9821, 0.2003, 0.3709], ["O", 0.4688, 0.8166, 0.3443], ["Ti", 0.3238, 0.5602, 0.2818], ["O", 0.0501, 0.8417, 0.8105], ["Ti", 0.2173, 0.1512, 0.9457], ["O", 0.1561, 0.6146, 0.2751], ["Ta", 0.6757, 0.5442, 0.4509], ["Ta", 0.8456, 0.1811, 0.6313], ["O", 0.7753, 0.5434, 0.5744], ["Ti", 0.5785, 0.0754, 0.5768], ["O", 0.351, 0.4639, 0.8993], ["O", 0.0964, 0.7548, 0.5535], ["O", 0.9419, 0.4487, 0.1181], ["O", 0.382, 0.7914, 0.9508], ["O", 0.4354, 0.1311, 0.6066], ["O", 0.6949, 0.7093, 0.3847], ["O", 0.1388, 0.3162, 0.9164], ["Ta", 0.8957, 0.0486, 0.0703], ["O", 0.888, 0.128, 0.2435], ["O", 0.4722, 0.4244, 0.6898], ["Ti", 0.8993, 0.5055, 0.2686], ["Ta", 0.322, 0.8992, 0.3221], ["O", 0.3474, 0.6817, 0.1565], ["O", 0.6724, 0.2268, 0.2449], ["O", 0.1454, 0.099, 0.811], ["Ta", 0.8325, 0.4907, 0.7336], ["Ta", 0.0295, 0.6953, 0.8944], ["O", 0.6033, 0.1511, 0.4366], ["Ta", 0.5264, 0.4772, 0.8475], ["O", 0.7719, 0.9161, 0.3331], ["O", 0.7398, 0.0114, 0.1015], ["Ta", 0.0185, 0.0089, 0.7715], ["O", 0.9404, 0.7443, 0.0162], ["O", 0.8236, 0.1466, 0.4511], ["O", 0.8646, 0.399, 0.8805], ["O", 0.2329, 0.4375, 0.6924], ["Ti", 0.3241, 0.1425, 0.4963], ["Ti", 0.4982, 0.65, 0.1232], ["O", 0.4055, 0.9299, 0.1571], ["O", 0.3506, 0.5162, 0.4422], ["O", 0.9052, 0.6885, 0.2142], ["O", 0.5911, 0.9183, 0.5292], ["O", 0.543, 0.6153, 0.5277], ["Ti", 0.093, 0.6496, 0.4147], ["O", 0.491, 0.5502, 0.2474], ["O", 0.2004, 0.8681, 0.2147], ["O", 0.308, 0.6775, 0.6241], ["Ti", 0.6129, 0.8572, 0.3867], ["Ta", 0.5712, 0.9543, 0.1214], ["O", 0.0365, 0.0362, 0.4125], ["O", 0.2028, 0.649, 0.8306], ["O", 0.068, 0.521, 0.935], ["O", 0.9231, 0.9981, 0.9172], ["O", 0.3604, 0.1962, 0.9127], ["Ti", 0.2748, 0.8548, 0.063], ["O", 0.5971, 0.7897, 0.1144], ["Ta", 0.9822, 0.3699, 0.9816], ["Ta", 0.0061, 0.9037, 0.5119], ["O", 0.933, 0.1687, 0.7657], ["Ta", 0.4091, 0.5463, 0.5911], ["O", 0.6977, 0.1102, 0.6688], ["Ta", 0.1124, 0.3748, 0.5911], ["O", 0.5422, 0.0666, 0.9993], ["O", 0.3165, 0.9616, 0.4912], ["O", 0.7498, 0.5049, 0.3007], ["Ti", 0.8557, 0.7683, 0.3555], ["O", 0.1238, 0.4904, 0.4802], ["O", 0.1459, 0.751, 0.0347], ["Ti", 0.2447, 0.8371, 0.5794], ["O", 0.9959, 0.4353, 0.6866], ["O", 0.1262, 0.956, 0.6249], ["O", 0.8701, 0.8094, 0.5115], ["O", 0.2564, 0.7678, 0.4143], ["O", 0.5899, 0.0002, 0.2782], ["O", 0.4698, 0.6363, 0.7629], ["O", 0.5602, 0.3288, 0.9266], ["Ta", 0.3428, 0.7339, 0.8037], ["O", 0.2162, 0.1963, 0.1059], ["O", 0.9345, 0.3593, 0.334], ["Ti", 0.0363, 0.7802, 0.1586], ["O", 0.4497, 0.2426, 0.1698], ["O", 0.1366, 0.2427, 0.3271], ["O", 0.2307, 0.9891, 0.9933], ["O", 0.2148, 0.2304, 0.562], ["O", 0.321, 0.876, 0.7213], ["O", 0.3059, 0.0776, 0.3187], ["Ti", 0.5498, 0.274, 0.3369], ["O", 0.9121, 0.6304, 0.7922]]}, "run_times": ["r²SCAN and HSE06 on the channel in our DFT code, 2 runs (3 to 12 atoms): 8 to 30 s each on 16 vCPUs (AMD EPYC, Intel Xeon).", "melt, quench and vibrations of the glass with PET-MAD, 6 runs (104 atoms): 1,567 to 2,513 s each on 4 vCPUs (AMD EPYC).", "r²SCAN relaxation of the glass in our DFT code, 6 runs (104 atoms): 155 to 322 s each on 16 vCPUs (AMD EPYC, Intel Xeon).", "levels of the glass in our DFT code, once with HSE06 and twice with dielectric-dependent PBE0, 6 runs (104 atoms): 269 to 443 s each on 16 vCPUs (AMD EPYC, Intel Xeon).", "melt and quench of the film with PET-MAD, 16 runs (129 atoms): 1,943 to 2,705 s each on 4 vCPUs (AMD EPYC).", "relaxation of the sheet on the film with PET-MAD and D3, 16 runs (165 atoms): 451 to 727 s each on 4 vCPUs (AMD EPYC).", "r²SCAN+rVV10 relaxation of the stack in our DFT code, 16 runs (165 atoms): 68 to 344 s each on 16 vCPUs (AMD EPYC, Intel Xeon)."]}